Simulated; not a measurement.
{"material": "amorphous SiO₂/largely crystalline HfO₂ with an oxide layer of 50% Ge and 50% Mo", "family": "dipole layers between amorphous silica and largely crystalline hafnia", "design": {"dopant": "Mo", "codopant": "Ge", "share": 50}, "added_cations_1e14_per_cm2": {"Ge": 3.63, "Mo": 3.63}, "method": "Learned potentials made this structure. NEP89 quenched the two films, and PET-MAD relaxed them, and then, with every mass set to 25 u, melted the middle of the stack at 5000 K, held it at 3200 K for 4.5 ps, cooled it to 1400 K in 9 ps and then to 100 K, and relaxed it. r²SCAN at 500 eV (PAW, Γ point, dipole correction) then relaxed it for up to 12 steps, towards 0.12 eV/Å. Atoms tagged 0 stayed where the potentials put them, and those tagged 2 moved as one body. The undoped stacks' and crystalline oxides' values were calculated beforehand in the DFT code, with the same PAW files. A threshold shift is the vacuum step of a blank, which is the same stack with a layer of HfO₂, less this stack's.", "check_against_measurements": "This method missed its check: for six elements, differences between mean shifts were 0.32 V off, where 0.25 was allowed and predicting no change gives 0.44. That supports a large change's direction, and not its size. The other quantities are unchecked. No measured shift was compared for Ge. No measured shift was compared for Mo.", "limits": "There is no silicon channel, gate metal or fixed charge, and the layer was put at the interface by hand. The potentials have no explicit long-range electrostatics. PET-MAD's energies favour large dipoles more than r²SCAN's do, so it probably exaggerates differences between layers. The slab's free faces can set its gap. The melt's height is fixed by an assumed volume for each oxide, which the added thickness mostly repeats.", "note": "This is one small glass. Its step scatters from glass to glass by 0.6 to 1.2 V, depending on the layer, so only the mean of many is a prediction. A state's shares are as the DFT code divides it among the atoms, and another division would give other shares.", "zero_of_the_shifts": "The blank only adds HfO₂ to HfO₂, which should shift nothing, yet its vacuum step lies 0.26 ± 0.05 V from that of the stack with no layer, for an unknown cause. So the zero of these shifts is unsure by about that much, and those from the blank were mostly more negative than the measured ones.", "threshold_shift_of_all_cells_V": {"mean": -0.362, "standard_error": 0.067, "cells": 127, "mean_from_the_stack_with_no_layer": -0.097}, "r2SCAN": {"vacuum_step_hafnia_less_silica_eV": -0.906, "slab_gap_eV": 2.365, "highest_filled_state_shares": {"O": 0.95, "Si": 0.0, "Hf": 0.05, "Mo": 0.0, "Ge": 0.0}, "lowest_empty_state_shares": {"O": 0.37, "Si": 0.0, "Hf": 0.01, "Mo": 0.59, "Ge": 0.03}, "threshold_shift_V": -0.045, "largest_force_left_eV_per_angstrom": 0.096, "dopants": {"Ge": {"effective_coordination_number": 4.18, "oxygen_bond_angstrom": 1.774, "share_of_its_oxygens_on_Si": 0.14, "share_of_its_oxygens_on_Hf": 0.21}, "Mo": {"effective_coordination_number": 3.78, "oxygen_bond_angstrom": 1.771, "share_of_its_oxygens_on_Si": 0.0, "share_of_its_oxygens_on_Hf": 0.31}}, "Si_O_Si_bridges": 47, "oxygens_on_one_Si": 2, "O_O_bonds": 0}, "structure_from_the_learned_potentials": {"cell_angstrom": [10.5, 10.5, 30.0], "elements": "O O O O Si O O Si O O O Si O O Si O O Si O O O O O O O O O O Si O Si O Si O O Si O Si O O O O Si O Si O O Si O O Si Si Si O O Si O O O O O Si Si O Si Si O Si Si Si O O O O O O O O O O Hf Hf Hf Hf Hf O Hf O O Hf Hf O O O O O O O O Hf O O O Hf Hf O Hf O O Hf Hf O Hf O O Hf O O O O O O Hf O O Hf Hf Hf O O Hf Hf Hf O Hf O O O O O O O O O O O O Mo O O O O Ge O O O O Ge O O Mo O O Ge O Mo Mo O Ge O O O", "tags": "0100001010110000100011001011011001110111011010101010100011111110001101102121212122212111221212222211221212211112222121111221121121112222111112211111111111111111111111111111", "positions_angstrom": [[1.927, 1.31, 7.7], [8.304, 8.69, 12.29], [3.949, 4.829, 5.929], [0.362, 1.265, 5.579], [1.901, 1.433, 6.067], [4.692, 8.739, 5.445], [7.1, 6.269, 12.372], [2.369, 4.428, 6.059], [1.265, 1.616, 12.354], [0.579, 6.617, 7.503], [9.681, 6.37, 11.892], [6.9, 4.802, 11.684], [9.398, 4.539, 7.28], [5.057, 4.369, 8.13], [8.849, 8.543, 6.125], [2.846, 0.21, 5.553], [4.557, 9.37, 11.923], [0.757, 1.27, 8.817], [10.086, 7.746, 5.404], [2.122, 8.178, 5.924], [9.311, 0.654, 12.131], [8.416, 4.172, 11.461], [7.41, 8.107, 5.492], [7.438, 3.297, 8.505], [5.293, 2.744, 10.054], [5.612, 6.641, 6.739], [4.805, 7.97, 9.741], [2.442, 8.292, 10.555], [5.364, 5.053, 6.699], [0.561, 4.103, 11.867], [4.602, 2.93, 11.515], [6.166, 9.104, 7.563], [8.04, 3.655, 7.028], [3.046, 3.416, 11.431], [10.341, 5.105, 9.595], [8.965, 8.398, 9.289], [9.86, 1.13, 8.012], [0.285, 0.399, 12.782], [2.346, 9.404, 17.064], [0.947, 2.503, 9.862], [2.357, 2.89, 5.506], [8.486, 9.846, 9.9], [8.279, 7.188, 11.701], [6.804, 4.389, 6.218], [1.494, 2.878, 11.365], [1.598, 4.3, 7.515], [4.501, 1.401, 11.993], [5.981, 8.136, 6.255], [6.803, 0.309, 11.691], [1.528, 5.65, 5.304], [5.256, 0.171, 11.27], [9.491, 1.085, 6.425], [6.092, 3.844, 9.208], [8.904, 10.156, 5.973], [3.611, 9.394, 7.751], [0.962, 7.053, 5.986], [5.691, 3.883, 12.34], [10.473, 8.191, 9.843], [8.053, 7.307, 10.081], [1.109, 10.473, 9.704], [6.394, 5.09, 10.176], [8.234, 10.132, 11.497], [3.927, 8.105, 11.143], [8.875, 8.168, 7.699], [4.966, 9.235, 8.642], [0.256, 5.11, 8.018], [3.799, 7.006, 12.376], [9.867, 4.92, 11.157], [3.306, 9.262, 6.151], [1.078, 9.118, 10.56], [5.152, 0.014, 9.638], [8.444, 2.309, 6.205], [2.598, 6.625, 24.634], [6.047, 10.146, 17.117], [2.594, 1.376, 24.637], [4.308, 0.02, 19.14], [6.096, 9.066, 24.692], [9.578, 0.252, 20.985], [4.343, 1.416, 22.682], [0.547, 4.494, 14.98], [9.597, 5.254, 23.162], [4.346, 2.669, 24.266], [0.847, 7.918, 24.264], [9.675, 4.333, 19.402], [7.845, 7.918, 24.264], [0.872, 5.525, 19.133], [0.895, 6.924, 20.512], [0.857, 3.061, 19.144], [7.845, 1.418, 22.682], [0.846, 2.668, 24.265], [0.824, 1.672, 20.592], [2.597, 9.066, 24.696], [0.798, 8.226, 18.739], [0.848, 4.14, 22.876], [0.842, 1.417, 22.68], [2.597, 3.817, 24.694], [9.595, 6.622, 24.634], [7.843, 6.668, 22.679], [5.155, 7.878, 18.156], [2.449, 9.659, 19.191], [6.094, 6.625, 24.634], [9.596, 3.814, 24.687], [2.754, 8.05, 20.386], [2.599, 0.004, 23.167], [9.601, 9.497, 19.183], [6.096, 1.376, 24.637], [6.096, 5.254, 23.163], [4.283, 5.482, 19.168], [9.457, 2.811, 20.736], [7.875, 6.961, 20.545], [4.367, 1.609, 20.513], [7.846, 9.391, 22.876], [6.096, 0.005, 23.166], [9.597, 9.062, 24.688], [6.097, 3.816, 24.691], [7.848, 1.597, 20.546], [4.344, 6.666, 22.677], [4.763, 7.346, 15.178], [2.337, 6.733, 17.13], [2.653, 2.765, 20.846], [6.072, 5.502, 21.015], [4.346, 4.139, 22.877], [4.346, 7.916, 24.264], [9.685, 8.081, 20.694], [7.908, 0.314, 18.993], [7.847, 2.669, 24.265], [6.231, 9.55, 19.188], [6.032, 4.303, 19.26], [4.346, 9.389, 22.878], [2.018, 7.848, 14.752], [2.601, 4.174, 19.359], [4.384, 6.822, 20.609], [9.598, 0.004, 23.164], [0.85, 9.39, 22.878], [2.597, 5.254, 23.164], [7.846, 4.141, 22.875], [6.144, 0.254, 20.96], [6.008, 8.06, 20.643], [2.54, 0.269, 20.992], [9.647, 5.592, 21.05], [6.734, 2.322, 16.045], [9.596, 1.372, 24.637], [0.845, 6.665, 22.68], [6.197, 2.79, 20.658], [8.239, 4.457, 15.46], [10.228, 6.917, 16.171], [4.356, 2.986, 18.993], [5.73, 6.921, 16.729], [2.581, 5.534, 21.053], [5.193, 0.394, 14.572], [0.806, 0.31, 19.086], [3.258, 5.245, 14.414], [8.27, 3.118, 16.748], [10.066, 9.518, 16.91], [5.877, 5.218, 17.175], [9.729, 4.259, 17.36], [7.736, 3.079, 18.483], [9.737, 5.277, 15.928], [2.623, 2.506, 14.847], [9.436, 1.81, 16.435], [2.269, 4.044, 15.41], [7.897, 8.319, 18.979], [0.224, 0.241, 14.39], [3.431, 6.978, 14.095], [0.804, 9.508, 12.114], [6.442, 0.566, 15.68], [1.367, 7.986, 16.569], [2.555, 4.061, 17.128], [9.619, 0.219, 15.745], [8.008, 10.393, 14.991], [7.861, 5.487, 19.208], [7.286, 7.429, 16.36]]}, "structure_after_r2SCAN": {"cell_angstrom": [10.5, 10.5, 30.0], "elements": "O O O O Si O O Si O O O Si O O Si O O Si O O O O O O O O O O Si O Si O Si O O Si O Si O O O O Si O Si O O Si O O Si Si Si O O Si O O O O O Si Si O Si Si O Si Si Si O O O O O O O O O O Hf Hf Hf Hf Hf O Hf O O Hf Hf O O O O O O O O Hf O O O Hf Hf O Hf O O Hf Hf O Hf O O Hf O O O O O O Hf O O Hf Hf Hf O O Hf Hf Hf O Hf O O O O O O O O O O O O Mo O O O O Ge O O O O Ge O O Mo O O Ge O Mo Mo O Ge O O O", "tags": "0100001010110000100011001011011001110111011010101010100011111110001101102121212122212111221212222211221212211112222121111221121121112222111112211111111111111111111111111111", "positions_angstrom": [[1.927, 1.31, 7.7], [8.367, 8.6, 12.292], [3.949, 4.829, 5.929], [0.362, 1.265, 5.579], [1.901, 1.433, 6.067], [4.692, 8.739, 5.445], [7.161, 6.176, 12.384], [2.369, 4.428, 6.059], [1.363, 1.523, 12.23], [0.579, 6.617, 7.503], [9.738, 6.285, 11.914], [6.945, 4.72, 11.681], [9.398, 4.539, 7.28], [5.057, 4.369, 8.13], [8.849, 8.543, 6.125], [2.846, 0.21, 5.553], [4.558, 9.254, 11.876], [0.757, 1.27, 8.817], [10.086, 7.746, 5.404], [2.122, 8.178, 5.924], [9.401, 0.551, 12.102], [8.458, 4.102, 11.417], [7.41, 8.107, 5.492], [7.438, 3.297, 8.505], [5.312, 2.695, 10.023], [5.612, 6.641, 6.739], [4.89, 7.917, 9.644], [2.517, 8.234, 10.399], [5.364, 5.053, 6.699], [0.606, 4.033, 11.853], [4.648, 2.856, 11.495], [6.166, 9.104, 7.563], [8.04, 3.655, 7.028], [3.1, 3.37, 11.399], [10.379, 5.079, 9.595], [8.989, 8.33, 9.29], [9.86, 1.13, 8.012], [0.417, 0.29, 12.661], [2.678, 9.244, 16.71], [0.968, 2.506, 9.829], [2.357, 2.89, 5.506], [8.509, 9.765, 9.91], [8.336, 7.098, 11.715], [6.804, 4.389, 6.218], [1.554, 2.836, 11.322], [1.598, 4.3, 7.515], [4.542, 1.329, 11.972], [5.981, 8.136, 6.255], [6.841, 0.192, 11.714], [1.528, 5.65, 5.304], [5.288, 0.076, 11.297], [9.491, 1.085, 6.425], [6.088, 3.827, 9.203], [8.904, 10.156, 5.973], [3.611, 9.394, 7.751], [0.962, 7.053, 5.986], [5.761, 3.77, 12.328], [10.517, 8.112, 9.774], [8.114, 7.215, 10.09], [1.1, 10.438, 9.652], [6.392, 5.048, 10.198], [8.287, 10.041, 11.509], [3.989, 8.007, 11.011], [8.875, 8.168, 7.699], [4.966, 9.235, 8.642], [0.256, 5.11, 8.018], [3.955, 6.802, 12.111], [9.91, 4.85, 11.148], [3.306, 9.262, 6.151], [1.141, 9.042, 10.444], [5.161, -0.02, 9.662], [8.444, 2.309, 6.205], [2.96, 6.49, 24.268], [6.358, 10.043, 16.814], [2.955, 1.241, 24.271], [4.66, -0.134, 18.789], [6.457, 8.93, 24.327], [9.936, 0.119, 20.628], [4.704, 1.28, 22.317], [0.896, 4.328, 14.686], [9.958, 5.119, 22.797], [4.708, 2.534, 23.901], [1.209, 7.782, 23.898], [10.037, 4.195, 19.048], [8.206, 7.783, 23.898], [1.23, 5.382, 18.767], [1.256, 6.774, 20.151], [1.208, 2.916, 18.787], [8.207, 1.283, 22.316], [1.208, 2.532, 23.899], [1.174, 1.522, 20.225], [2.958, 8.931, 24.33], [1.148, 8.062, 18.382], [1.209, 4.004, 22.51], [1.204, 1.282, 22.315], [2.958, 3.682, 24.328], [9.956, 6.487, 24.269], [8.205, 6.533, 22.314], [5.551, 7.717, 17.785], [2.809, 9.517, 18.826], [6.456, 6.49, 24.269], [9.958, 3.678, 24.322], [3.116, 7.898, 19.997], [2.96, -0.131, 22.802], [9.94, 9.357, 18.846], [6.457, 1.241, 24.271], [6.457, 5.119, 22.798], [4.635, 5.335, 18.792], [9.8, 2.67, 20.36], [8.228, 6.817, 20.189], [4.724, 1.459, 20.152], [8.207, 9.256, 22.511], [6.458, -0.13, 22.801], [9.958, 8.927, 24.322], [6.458, 3.681, 24.325], [8.196, 1.463, 20.193], [4.705, 6.531, 22.312], [5.11, 7.229, 14.832], [2.683, 6.554, 16.796], [3.008, 2.612, 20.486], [6.421, 5.359, 20.649], [4.707, 4.004, 22.511], [4.707, 7.781, 23.899], [10.047, 7.93, 20.343], [8.26, 0.174, 18.643], [8.208, 2.534, 23.899], [6.59, 9.403, 18.845], [6.381, 4.156, 18.904], [4.708, 9.254, 22.512], [2.322, 7.689, 14.449], [2.961, 4.019, 19.014], [4.74, 6.669, 20.246], [9.959, -0.131, 22.799], [1.211, 9.255, 22.512], [2.958, 5.119, 22.798], [8.207, 4.006, 22.51], [6.502, 0.113, 20.6], [6.352, 7.914, 20.284], [2.895, 0.12, 20.625], [10.012, 5.448, 20.683], [7.006, 2.236, 15.705], [9.958, 1.237, 24.271], [1.206, 6.53, 22.314], [6.546, 2.652, 20.309], [8.576, 4.326, 15.062], [10.56, 6.785, 15.807], [4.713, 2.826, 18.636], [6.116, 6.771, 16.356], [2.941, 5.391, 20.688], [5.434, 0.238, 14.3], [1.168, 0.157, 18.731], [3.629, 5.091, 14.198], [8.545, 3.024, 16.394], [10.295, 9.384, 16.68], [6.259, 5.071, 16.805], [10.015, 4.162, 17.01], [8.033, 2.944, 18.123], [10.063, 5.148, 15.566], [2.988, 2.349, 14.508], [9.714, 1.712, 16.162], [2.61, 3.866, 15.114], [8.247, 8.173, 18.636], [0.5, 0.102, 14.253], [3.724, 6.821, 13.848], [0.896, 9.394, 12.001], [6.7, 0.471, 15.374], [1.69, 7.809, 16.288], [2.893, 3.852, 16.827], [9.85, 0.097, 15.55], [8.272, 10.278, 14.729], [8.214, 5.347, 18.861], [7.665, 7.289, 15.962]]}, "run_times": ["melt and quench of 2 cells with the learned potential PET-MAD, 64 runs (172 atoms): 2,213 to 8,244 s each on 4 vCPUs (AMD EPYC, Intel Xeon).", "r²SCAN relaxation, 128 runs (172 atoms): 115 to 1,035 s each on 16 vCPUs (AMD EPYC, Intel Xeon).", "HSE06 single point, 4 runs (172 atoms): 483 to 725 s each on 16 vCPUs (AMD EPYC, Intel Xeon)."]}